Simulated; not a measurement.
{"formula": "La3Ni2Ag2Si4", "space_group": "Immm", "property": "Bader charges", "method": {"name": "r²SCAN, with Bader's analysis of the density", "program": "our DFT code", "known_error": "In our tests on over 100 crystals, our DFT code's and VASP's mean charges of an element differed by 0.01 e in the median, and by about 0.3 e at most, in perchlorates, where our DFT code's match a calculation with all the electrons."}, "notes": ["Sites are numbered by element in the order of the structure's list, and are given only where an element's atoms differ by 0.05 e or more.", "A Bader charge is not an oxidation state: in a salt it's usually smaller, and in an alloy it also counts how the atoms share the space.", "Our own script averages the atoms' charges, and gives any maximum of the density on a bond between two like atoms of a non-metal or metalloid to those atoms.", "Electrons between the atoms, as in an electride, count as an atom's unless the density has a maximum there."], "values": {"mean_charges_e": {"La": 1.53, "Ni": -0.55, "Ag": -0.74, "Si": -0.51}, "charges_of_unlike_sites_e": {"Si1": -0.72, "Si2": -0.29}, "mean_basin_volumes_Å3": {"La": 21.9, "Ni": 14.7, "Ag": 23.3, "Si": 20.0}}, "structure": {"cell": {"a": 4.203, "b": 4.281, "c": 24.644}, "sites": [["La", "2a", 0, 0, 0], ["La", "4j", 0.5, 0, 0.3434], ["Ni", "4i", 0, 0, 0.2493], ["Ag", "4j", 0.5, 0, 0.1017], ["Si", "4i", 0, 0, 0.4516], ["Si", "4j", 0.5, 0, 0.207]], "relaxed_in": "r²SCAN", "starting_structure": "a calculated one from the Open Quantum Materials Database"}, "ground_state": {"method": "r²SCAN", "program": "our DFT code", "energy_above_hull_meV_per_atom": 41, "magnetic_order": "none"}, "run_times": {"this_property": ["Our DFT code, r²SCAN single point with Bader charges (11 atoms, 400 k-points): 50 s on 4 vCPUs (AMD EPYC)."]}}